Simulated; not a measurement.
{"formula": "NbTe4", "space_group": "P4/ncc", "property": "vacancy", "of": {"defect": "Nb vacancy", "charge": 0}, "method": {"name": "r²SCAN+rVV10 supercell, relaxed in a fixed cell", "program": "dft", "known_error": "In 25 pure metals the vacancy's energy was 0.3 eV from the measured one on average and up to 1.1 eV off; no alloy or metallic compound was checked, and of magnetic compounds only two oxides, whose O vacancies were 0.3 and 0.9 eV too high."}, "notes": ["An element's sites are numbered in the order in which the structure lists them.", "The values leave out spin–orbit coupling."], "structure": {"origin_choice": 2, "cell": {"a": 9.265, "c": 20.74}, "sites": [["Nb", "4c", 0.25, 0.25, 0.069], ["Nb", "4c", 0.25, 0.25, 0.2638], ["Nb", "4c", 0.25, 0.25, 0.4155], ["Te", "16g", 0.0062, 0.1653, 0.3354], ["Te", "16g", 0.011, 0.1569, 0.9969], ["Te", "16g", 0.0342, 0.1529, 0.6662]], "relaxed_in": "r²SCAN+rVV10", "starting_structure": "a calculated one from the Open Quantum Materials Database"}, "values": {"formation_energy_with_its_atom_put_in_its_element_eV": null, "element_as": null, "change_of_net_moment_muB": null}, "ground_state": {"method": "r²SCAN+rVV10", "program": "dft", "energy_above_hull_meV_per_atom": 0, "magnetic_order": "none"}, "notes_on_the_results": {"notes": ["Its energy isn't settled. Of the 41 atoms over 5.6 Å away, it moves 1 by more than the 0.5 Å that is allowed. The largest such move is Nb's 0.67 Å, so the supercell may be too small for it, or the crystal unstable. With the atom put back, the supercell doesn't return to the crystal's state, but stays 0.43 eV above it. In a supercell of 60 atoms that repeats every 9.3 Å, the calculation gave 3.41 eV for the vacancy on Nb3, against bcc Nb (space group Im-3m). Relaxed again without the vacancy, the supercell stays 0.43 eV above the undistorted crystal, so the vacancy is set against the undistorted one, with only 0.05 eV taken off for that. A lone vacancy's energy in this crystal may be very different, so nothing here counts as a value. A learned potential (PET-OMat) gave DFT its first guess."]}, "run_times": {"this_property": ["The learned potential PET-OMat, relaxations of a supercell with a vacancy (59 atoms, 3 defect positions): 64 s on 16 vCPUs (Intel Xeon).", "r²SCAN+rVV10 relaxation in a fixed cell, 7 runs (8 k-points): from 2.1 min (60 atoms, 7 steps) to 13 min (59 atoms, 10 steps) on 4 vCPUs, summing to 31 min.", "r²SCAN+rVV10 single point, 4 runs: from 5 s (59 atoms, 8 k-points, spin-polarised) to 7 s (60 atoms, 100 k-points) on one H100 GPU, summing to 22 s.", "r²SCAN+rVV10 single point, 9 runs (8 k-points): from 65 s (59 atoms) to 3.0 min (59 atoms, spin-polarised) on 4 vCPUs, summing to 20 min.", "r²SCAN+rVV10 single point, 8 runs: from 44 s (59 atoms, 8 k-points, spin-polarised) to 8.8 min (59 atoms, 100 k-points) on 16 vCPUs, summing to 18 min.", "Together these used 8.6 vCPU-hours and 22 s of an H100.", "Its runs, timed or not, include those on the perfect crystal, but not any shared ones behind its element's energy."]}}